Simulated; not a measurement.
{"material": "TiS on InGaP₂(001)", "family": "metallic compounds on III–V and II–VI semiconductors", "design": {"semiconductor": "InGaP2", "face": "(001)", "contact": "TiS"}, "name": "TiS on InGaP₂(001)", "semiconductor": "InGaP2", "semiconductor_face": "(001)", "contact": "TiS", "contact_structure": "relaxed from COD 9008918", "contact_space_group": "P6_3/mmc", "spin": "none, so any magnetic order is left out", "terminating_element": null, "segregated_element": null, "method": "Periodic cells of alternating semiconductor and contact, each with two interfaces and its own orientation of the contact, which takes the strain. The learned potential PET-MAD chose each cell's endings and arrangement. Our DFT code then relaxed all but the semiconductor's middle in r²SCAN (with that build's own PAW datasets, at 480 eV). That build's own runs of the bulk crystals set its energies and levels against tables of the crystals' lattices, energies of formation and HSE06 band edges. Those tables and the comparison with measurements were made beforehand, with older builds of our DFT code. A barrier joins r²SCAN's Fermi level to the bulk's HSE06 band edges through the electrostatic potential in that middle, with spin–orbit coupling in the valence edge. It and the interface energy are means of the cell's two interfaces. The interface energy is against the bulk semiconductor and the strained contact, whose strain energy is the learned potential's, at the chemical potentials given, which are in the middle of any range that is left free, and against the pure element for any added atoms. That with no reservoir has each cell at the potentials that favour it least, of those that the two crystals allow with the difference between the two mixed elements held as given. A relaxation has settled once its forces are under 0.12 eV/Å and the next step promises under 0.03 eV, or once they are under 0.35 eV/Å and two steps have gained under 0.03 eV.", "check_against_measurements": {"summary": "This method failed its comparison with measurements on such contacts. Against 47 published barriers of cleanly laid contacts on III–V crystals, nearly all pure metals and two on an antimony-covered face, it was 0.30 eV off (root mean square), and 0.19 eV too low on average. The difference between two contacts on one crystal was 0.22 eV off, which is worse than the 0.17 eV of predicting none, though the difference between two semiconductors under one metal did beat that. These compounds, the ordered alloys and interface energies are unchecked. So these values are this method's, and aren't known to be a real contact's.", "properties": {}}, "notes": ["every interface is clean and at 0 K; the search lets the outer 3 to 4 Å of each crystal mix, which for a reactive metal can take up most or all of the contact, as that may be only 11 Å thick", "the search is short and can miss the lowest arrangement, and the barriers have no image lowering or band bending", "the k-mesh is shifted to leave out the zone's centre, so states at a band's very edge aren't sampled; a negative barrier means that the Fermi level lies in the band, and its size is rough", "VASP supplied the band edges' small steps from the k-mesh to the true extrema, and the spin–orbit shift", "the two mixed elements' chemical potentials differ as the energies of formation of InP and GaP do, or as nearly as the contact allows", "InGaP₂ is an ordered crystal, which stands for the alloy with equal parts"], "caution": "Some of these results are doubtful; see the notes after them.", "electron_barrier_eV": 0.84, "hole_barrier_eV": 0.89, "hse06_band_gap_eV": 1.73, "interface_energy_J_per_m2": 0.9, "interface_energy_with_no_reservoir_J_per_m2": 2.05, "values_are": "means over the cells", "cells_without_a_result": 0, "barrier_standard_error_eV": 0.11, "barrier_standard_error_is": "from these cells' scatter", "chemical_potentials_against_the_elements_eV": {"In": -0.35, "Ga": -0.64, "P": -0.35, "Ti": -1.59, "S": -1.59}, "cells": [{"contact_face": "(0001)", "contact_strains_percent": [3.9, 0.0], "area_angstrom2": 48.0, "formula": "Ga12In15P24S30Ti25", "electron_barrier_eV": 0.92, "hole_barrier_eV": 0.81, "interface_energy_J_per_m2": 0.76, "rough_electron_barriers_at_the_semiconductors_upper_and_lower_faces_from_the_field_in_its_middle_eV": [1.1, 0.75], "k_mesh": [6, 4, 1], "largest_force_eV_per_angstrom": 0.074, "relaxation_settled": true, "thickest_mixed_layer_angstrom": 0.0, "contact_atoms": 55, "contact_atoms_over_3.6_angstrom_from_the_semiconductors": 44, "structure_from_the_learned_potential": {"lattice_angstrom": [[4.002, 4.002, 0.0], [-8.004, 4.002, 0.0], [0.15, 1.528, 42.966]], "species": ["S", "S", "S", "S", "S", "Ti", "Ti", "Ti", "Ti", "Ti", "S", "S", "S", "S", "S", "In", "In", "In", "P", "P", "P", "Ga", "Ga", "Ga", "P", "P", "P", "In", "In", "In", "P", "P", "P", "Ga", "Ga", "Ga", "P", "P", "P", "In", "In", "In", "P", "P", "P", "Ga", "Ga", "Ga", "P", "P", "P", "In", "In", "In", "P", "P", "P", "Ga", "Ga", "Ga", "P", "P", "P", "In", "In", "In", "S", "S", "S", "S", "S", "Ti", "Ti", "Ti", "Ti", "Ti", "S", "S", "S", "S", "S", "Ti", "Ti", "Ti", "Ti", "Ti", "S", "S", "S", "S", "S", "Ti", "Ti", "Ti", "Ti", "Ti", "S", "S", "S", "S", "S", "Ti", "Ti", "Ti", "Ti", "Ti"], "cartesian_positions_angstrom": [[-0.498, 2.739, -15.162], [2.693, 3.538, -15.16], [-3.708, 1.933, -15.142], [-6.105, 4.345, -15.131], [-2.896, 5.126, -15.121], [-1.848, 1.39, -13.568], [-3.494, 7.029, -13.526], [1.325, 2.254, -13.519], [-0.968, 4.528, -13.498], [-4.251, 3.76, -13.49], [-1.627, 6.39, -12.16], [-4.818, 5.646, -12.13], [-0.004, 0.855, -12.109], [-2.381, 3.238, -12.089], [0.854, 4.076, -12.018], [-2.042, 1.794, -9.974], [-5.973, 5.354, -9.786], [-2.027, 6.61, -9.658], [-0.013, 2.027, -8.423], [0.019, 5.98, -8.342], [-4.029, 6.016, -8.289], [-3.946, 4.003, -7.006], [-0.036, 0.04, -7.023], [-0.011, 3.988, -7.048], [-5.998, 4.005, -5.739], [1.983, 4.001, -5.721], [-1.974, 4.0, -5.706], [-2.001, 6.003, -4.164], [2.001, 2.001, -4.164], [-2.001, 2.001, -4.164], [-4.002, 2.001, -2.616], [-4.002, 6.003, -2.616], [0.0, 2.001, -2.616], [-4.002, 4.002, -1.308], [0.0, 0.0, -1.308], [0.0, 4.002, -1.308], [-6.003, 4.002, -0.0], [2.001, 4.002, -0.0], [-2.001, 4.002, -0.0], [-2.001, 6.003, 1.549], [2.001, 2.001, 1.549], [-2.001, 2.001, 1.549], [-4.002, 2.001, 3.098], [-4.002, 6.003, 3.098], [0.0, 2.001, 3.098], [-4.002, 4.002, 4.406], [0.0, 0.0, 4.406], [0.0, 4.002, 4.406], [-6.01, 4.002, 5.712], [2.01, 3.991, 5.712], [-2.001, 3.996, 5.699], [-1.971, 1.999, 7.256], [-2.035, 5.994, 7.256], [-6.004, 5.997, 7.284], [-0.002, 5.989, 8.755], [0.002, 2.052, 8.838], [-4.008, 5.933, 8.841], [4.0, 3.994, 10.057], [-3.968, 3.873, 10.168], [-0.034, 4.105, 10.174], [-6.028, 3.875, 11.398], [2.026, 4.108, 11.406], [-2.0, 3.98, 11.569], [-5.996, 5.989, 12.77], [-3.045, 5.979, 12.822], [-0.946, 2.001, 12.858], [-1.183, 1.079, 15.375], [-2.728, 6.642, 15.38], [-0.361, 4.252, 15.383], [-5.956, 5.866, 15.383], [-3.551, 3.464, 15.393], [-7.323, 4.515, 16.763], [1.493, 3.705, 16.783], [-0.89, 6.1, 16.788], [-4.106, 5.323, 16.794], [-1.71, 2.912, 16.802], [-5.462, 3.963, 18.401], [-4.656, 7.17, 18.4], [0.152, 2.357, 18.405], [-3.05, 1.559, 18.415], [-2.251, 4.771, 18.415], [-4.109, 5.318, 19.952], [-0.902, 6.119, 19.958], [1.5, 3.71, 19.959], [-7.305, 4.515, 19.955], [-1.699, 2.914, 19.957], [-3.554, 3.466, 21.539], [-0.351, 4.265, 21.542], [-5.956, 5.862, 21.54], [-2.755, 6.665, 21.537], [-1.152, 1.061, 21.541], [-4.104, 5.318, 23.114], [-0.904, 6.12, 23.113], [1.502, 3.711, 23.117], [-7.303, 4.512, 23.116], [-1.702, 2.915, 23.114], [-2.256, 4.768, 24.688], [-3.057, 1.562, 24.686], [-4.649, 7.164, 24.692], [-5.453, 3.967, 24.692], [0.148, 2.358, 24.69], [-4.104, 5.32, 26.287], [-0.908, 6.122, 26.273], [1.502, 3.707, 26.267], [-7.293, 4.51, 26.286], [-1.71, 2.92, 26.267]]}, "structure_relaxed_in_r2scan": {"lattice_angstrom": [[4.002, 4.002, 0.0], [-8.004, 4.002, 0.0], [0.164, 1.512, 43.033]], "species": ["S", "S", "S", "S", "S", "Ti", "Ti", "Ti", "Ti", "Ti", "S", "S", "S", "S", "S", "In", "In", "In", "P", "P", "P", "Ga", "Ga", "Ga", "P", "P", "P", "In", "In", "In", "P", "P", "P", "Ga", "Ga", "Ga", "P", "P", "P", "In", "In", "In", "P", "P", "P", "Ga", "Ga", "Ga", "P", "P", "P", "In", "In", "In", "P", "P", "P", "Ga", "Ga", "Ga", "P", "P", "P", "In", "In", "In", "S", "S", "S", "S", "S", "Ti", "Ti", "Ti", "Ti", "Ti", "S", "S", "S", "S", "S", "Ti", "Ti", "Ti", "Ti", "Ti", "S", "S", "S", "S", "S", "Ti", "Ti", "Ti", "Ti", "Ti", "S", "S", "S", "S", "S", "Ti", "Ti", "Ti", "Ti", "Ti"], "cartesian_positions_angstrom": [[-0.521, 2.744, -15.158], [2.667, 3.549, -15.158], [-3.718, 1.942, -15.154], [-6.133, 4.356, -15.147], [-2.918, 5.139, -15.142], [-1.894, 1.394, -13.569], [-3.498, 7.04, -13.537], [1.283, 2.251, -13.515], [-0.989, 4.54, -13.529], [-4.262, 3.784, -13.51], [-1.645, 6.404, -12.153], [-4.849, 5.66, -12.11], [-0.022, 0.854, -12.078], [-2.406, 3.27, -12.057], [0.823, 4.088, -11.989], [-2.031, 1.761, -10.013], [-5.951, 5.362, -9.741], [-1.995, 6.618, -9.644], [-0.028, 2.02, -8.424], [0.052, 5.966, -8.342], [-3.998, 6.007, -8.276], [-3.931, 3.99, -7.003], [-0.03, 0.03, -7.021], [-0.01, 3.983, -7.047], [-5.992, 4.004, -5.739], [1.982, 3.999, -5.719], [-1.965, 3.998, -5.697], [-2.001, 6.003, -4.164], [2.001, 2.001, -4.164], [-2.001, 2.001, -4.164], [-4.002, 2.001, -2.616], [-4.002, 6.003, -2.616], [0.0, 2.001, -2.616], [-4.002, 4.002, -1.308], [0.0, 0.0, -1.308], [0.0, 4.002, -1.308], [-6.003, 4.002, 0.0], [2.001, 4.002, 0.0], [-2.001, 4.002, 0.0], [-2.001, 6.003, 1.549], [2.001, 2.001, 1.549], [-2.001, 2.001, 1.549], [-4.002, 2.001, 3.098], [-4.002, 6.003, 3.098], [0.0, 2.001, 3.098], [-4.002, 4.002, 4.406], [0.0, 0.0, 4.406], [0.0, 4.002, 4.406], [-6.012, 4.005, 5.711], [2.01, 3.992, 5.712], [-2.002, 3.999, 5.699], [-1.968, 2.0, 7.249], [-2.037, 5.996, 7.249], [-6.004, 5.998, 7.281], [-0.002, 5.995, 8.743], [0.001, 2.054, 8.833], [-4.006, 5.935, 8.833], [3.995, 3.994, 10.044], [-3.972, 3.883, 10.15], [-0.03, 4.104, 10.152], [-6.033, 3.882, 11.38], [2.024, 4.115, 11.394], [-1.999, 3.984, 11.542], [-5.958, 5.993, 12.768], [-3.0, 5.982, 12.819], [-0.964, 2.007, 12.849], [-1.162, 1.073, 15.341], [-2.748, 6.643, 15.357], [-0.361, 4.248, 15.315], [-5.95, 5.865, 15.377], [-3.556, 3.474, 15.34], [-7.323, 4.525, 16.77], [1.457, 3.725, 16.776], [-0.863, 6.102, 16.76], [-4.095, 5.312, 16.794], [-1.713, 2.923, 16.774], [-5.451, 3.957, 18.406], [-4.66, 7.173, 18.395], [0.137, 2.368, 18.4], [-3.052, 1.571, 18.402], [-2.242, 4.772, 18.411], [-4.107, 5.314, 19.958], [-0.896, 6.115, 19.971], [1.495, 3.722, 19.96], [-7.308, 4.51, 19.95], [-1.704, 2.911, 19.975], [-3.556, 3.464, 21.562], [-0.353, 4.262, 21.56], [-5.963, 5.861, 21.552], [-2.758, 6.662, 21.555], [-1.157, 1.058, 21.559], [-4.109, 5.316, 23.135], [-0.904, 6.115, 23.135], [1.498, 3.712, 23.134], [-7.311, 4.514, 23.133], [-1.702, 2.912, 23.135], [-2.255, 4.77, 24.716], [-3.055, 1.564, 24.714], [-4.654, 7.166, 24.717], [-5.458, 3.967, 24.721], [0.15, 2.362, 24.715], [-4.108, 5.327, 26.32], [-0.916, 6.116, 26.315], [1.497, 3.713, 26.304], [-7.314, 4.506, 26.316], [-1.697, 2.912, 26.297]]}}, {"contact_face": "(0001)", "contact_strains_percent": [0.0, -3.8], "area_angstrom2": 80.1, "formula": "Ga20In25P40S54Ti45", "electron_barrier_eV": 0.98, "hole_barrier_eV": 0.75, "interface_energy_J_per_m2": 0.93, "rough_electron_barriers_at_the_semiconductors_upper_and_lower_faces_from_the_field_in_its_middle_eV": [1.15, 0.81], "k_mesh": [6, 2, 1], "largest_force_eV_per_angstrom": 0.089, "relaxation_settled": true, "thickest_mixed_layer_angstrom": 0.0, "contact_atoms": 99, "contact_atoms_over_3.6_angstrom_from_the_semiconductors": 81, "structure_from_the_learned_potential": {"lattice_angstrom": [[4.002, 4.002, 0.0], [-12.006, 8.004, 0.0], [3.354, -4.798, 43.454]], "species": ["S", "S", "S", "S", "S", "S", "S", "S", "S", "Ti", "Ti", "Ti", "Ti", "Ti", "Ti", "Ti", "Ti", "Ti", "S", "S", "S", "S", "S", "S", "S", "S", "S", "In", "In", "In", "In", "In", "P", "P", "P", "P", "P", "Ga", "Ga", "Ga", "Ga", "Ga", "P", "P", "P", "P", "P", "In", "In", "In", "In", "In", "P", "P", "P", "P", "P", "Ga", "Ga", "Ga", "Ga", "Ga", "P", "P", "P", "P", "P", "In", "In", "In", "In", "In", "P", "P", "P", "P", "P", "Ga", "Ga", "Ga", "Ga", "Ga", "P", "P", "P", "P", "P", "In", "In", "In", "In", "In", "P", "P", "P", "P", "P", "Ga", "Ga", "Ga", "Ga", "Ga", "P", "P", "P", "P", "P", "In", "In", "In", "In", "In", "S", "S", "S", "S", "S", "S", "S", "S", "S", "Ti", "Ti", "Ti", "Ti", "Ti", "Ti", "Ti", "Ti", "Ti", "S", "S", "S", "S", "S", "S", "S", "S", "S", "Ti", "Ti", "Ti", "Ti", "Ti", "Ti", "Ti", "Ti", "Ti", "S", "S", "S", "S", "S", "S", "S", "S", "S", "Ti", "Ti", "Ti", "Ti", "Ti", "Ti", "Ti", "Ti", "Ti", "S", "S", "S", "S", "S", "S", "S", "S", "S", "Ti", "Ti", "Ti", "Ti", "Ti", "Ti", "Ti", "Ti", "Ti"], "cartesian_positions_angstrom": [[-1.629, 7.034, -15.333], [-4.752, 6.158, -15.334], [-9.2, 10.612, -15.329], [-10.076, 7.493, -15.328], [-7.874, 5.262, -15.325], [-6.978, 8.373, -15.324], [-2.515, 3.911, -15.306], [-0.318, 1.715, -15.304], [0.576, 4.809, -15.3], [-2.941, 5.713, -13.691], [-6.064, 4.841, -13.692], [-10.525, 9.303, -13.683], [-7.384, 10.202, -13.684], [-5.217, 7.936, -13.655], [2.351, 4.378, -13.635], [-3.863, 2.585, -13.632], [-8.299, 7.03, -13.639], [-0.718, 3.496, -13.59], [-3.392, 7.52, -12.268], [-8.692, 8.874, -12.262], [-4.27, 4.421, -12.23], [-11.829, 7.974, -12.218], [-5.629, 9.738, -12.17], [-2.067, 2.175, -12.159], [-6.488, 6.6, -12.157], [-1.2, 5.324, -12.118], [1.098, 3.045, -12.098], [-9.996, 9.388, -9.94], [-2.011, 6.634, -9.911], [-6.006, 5.482, -9.824], [-6.014, 10.567, -9.747], [-2.012, 1.969, -9.683], [-3.973, 6.011, -8.388], [0.073, 2.006, -8.348], [-8.055, 10.007, -8.366], [-0.079, 6.005, -8.321], [-7.998, 6.003, -8.328], [-7.966, 8.012, -7.033], [-3.972, 4.042, -7.025], [-4.03, 8.002, -7.036], [-0.022, -0.023, -7.024], [-0.003, 4.004, -7.008], [-10.004, 8.006, -5.733], [-1.993, 8.001, -5.735], [-5.997, 8.003, -5.705], [1.996, 4.004, -5.717], [-1.994, 4.001, -5.715], [-6.003, 10.005, -4.164], [-2.001, 6.003, -4.164], [-6.003, 6.003, -4.164], [2.001, 2.001, -4.164], [-2.001, 2.001, -4.164], [-8.004, 6.003, -2.616], [-0.0, 6.003, -2.616], [-4.002, 6.003, -2.616], [-8.004, 10.005, -2.616], [0.0, 2.001, -2.616], [-8.004, 8.004, -1.308], [-4.002, 4.002, -1.308], [-4.002, 8.004, -1.308], [0.0, 0.0, -1.308], [0.0, 4.002, -1.308], [-10.005, 8.004, -0.0], [-2.001, 8.004, -0.0], [-6.003, 8.004, -0.0], [2.001, 4.002, -0.0], [-2.001, 4.002, -0.0], [-6.003, 10.005, 1.549], [-2.001, 6.003, 1.549], [-6.003, 6.003, 1.549], [2.001, 2.001, 1.549], [-2.001, 2.001, 1.549], [-8.004, 6.003, 3.098], [-0.0, 6.003, 3.098], [-4.002, 6.003, 3.098], [-8.004, 10.005, 3.098], [0.0, 2.001, 3.098], [-8.004, 8.004, 4.406], [-4.002, 4.002, 4.406], [-4.002, 8.004, 4.406], [0.0, 0.0, 4.406], [0.0, 4.002, 4.406], [-10.001, 8.005, 5.709], [-1.997, 7.984, 5.706], [-6.006, 7.992, 5.708], [1.998, 4.013, 5.707], [-2.0, 3.997, 5.711], [-6.007, 9.999, 7.254], [-6.022, 5.982, 7.255], [-9.993, 10.018, 7.256], [-1.967, 5.991, 7.276], [-2.033, 2.004, 7.278], [-3.999, 5.962, 8.773], [-0.005, 2.019, 8.782], [-8.018, 5.952, 8.807], [-7.999, 10.037, 8.81], [0.001, 5.996, 8.885], [-8.002, 7.994, 10.06], [-4.008, 7.907, 10.118], [0.014, 0.072, 10.127], [-4.01, 4.048, 10.172], [0.008, 3.941, 10.172], [-6.032, 7.914, 11.394], [-9.968, 8.061, 11.413], [2.041, 3.956, 11.459], [-6.04, 4.019, 11.462], [-2.002, 3.995, 11.508], [-6.937, 5.999, 12.856], [-6.014, 9.977, 12.864], [-9.087, 9.992, 12.883], [-2.56, 1.948, 12.915], [-1.451, 6.038, 12.941], [-2.708, 6.666, 15.244], [-1.417, 1.385, 15.251], [1.744, 2.248, 15.269], [-5.857, 5.818, 15.272], [-4.993, 8.925, 15.33], [-7.167, 11.12, 15.346], [-8.087, 8.016, 15.349], [-3.632, 3.569, 15.35], [-0.525, 4.454, 15.351], [0.398, 0.948, 16.735], [-3.156, 8.478, 16.735], [1.309, 4.049, 16.746], [-4.045, 5.396, 16.747], [-6.281, 7.588, 16.779], [-8.499, 9.825, 16.797], [-1.837, 3.133, 16.796], [-0.953, 6.258, 16.799], [-9.388, 6.7, 16.815], [-4.475, 7.165, 18.424], [-5.376, 4.062, 18.424], [-0.025, 2.718, 18.425], [3.081, 3.622, 18.427], [-7.586, 6.263, 18.439], [-2.271, 4.943, 18.438], [-9.829, 8.508, 18.44], [0.856, 5.822, 18.439], [-6.707, 9.382, 18.454], [-3.159, 8.48, 20.04], [-4.057, 5.375, 20.039], [-9.384, 6.708, 20.043], [-6.269, 7.587, 20.043], [0.392, 0.932, 20.041], [-8.504, 9.827, 20.043], [-1.825, 3.147, 20.038], [1.288, 4.036, 20.04], [-0.942, 6.265, 20.038], [-2.736, 6.687, 21.664], [-3.624, 3.576, 21.66], [-4.957, 8.911, 21.662], [-5.849, 5.796, 21.666], [-7.18, 11.137, 21.662], [-8.069, 8.024, 21.66], [-1.401, 1.352, 21.664], [1.711, 2.242, 21.666], [-0.511, 4.466, 21.66], [-3.163, 8.485, 23.286], [-4.052, 5.373, 23.285], [-9.384, 6.708, 23.284], [-6.274, 7.597, 23.285], [0.396, 0.923, 23.286], [-8.496, 9.819, 23.284], [-1.827, 3.15, 23.283], [1.285, 4.037, 23.285], [-0.938, 6.264, 23.283], [-5.369, 4.057, 24.909], [-2.256, 4.945, 24.903], [-7.591, 6.281, 24.908], [-4.481, 7.17, 24.909], [-9.811, 8.499, 24.908], [-6.699, 9.393, 24.905], [-0.032, 2.716, 24.907], [3.082, 3.605, 24.909], [0.857, 5.832, 24.903], [-3.167, 8.493, 26.533], [-4.046, 5.378, 26.53], [-9.385, 6.704, 26.54], [-6.279, 7.608, 26.537], [0.404, 0.915, 26.532], [-8.485, 9.811, 26.537], [-1.831, 3.151, 26.526], [1.284, 4.038, 26.527], [-0.936, 6.262, 26.527]]}, "structure_relaxed_in_r2scan": {"lattice_angstrom": [[4.002, 4.002, 0.0], [-12.006, 8.004, 0.0], [3.362, -4.772, 43.476]], "species": ["S", "S", "S", "S", "S", "S", "S", "S", "S", "Ti", "Ti", "Ti", "Ti", "Ti", "Ti", "Ti", "Ti", "Ti", "S", "S", "S", "S", "S", "S", "S", "S", "S", "In", "In", "In", "In", "In", "P", "P", "P", "P", "P", "Ga", "Ga", "Ga", "Ga", "Ga", "P", "P", "P", "P", "P", "In", "In", "In", "In", "In", "P", "P", "P", "P", "P", "Ga", "Ga", "Ga", "Ga", "Ga", "P", "P", "P", "P", "P", "In", "In", "In", "In", "In", "P", "P", "P", "P", "P", "Ga", "Ga", "Ga", "Ga", "Ga", "P", "P", "P", "P", "P", "In", "In", "In", "In", "In", "P", "P", "P", "P", "P", "Ga", "Ga", "Ga", "Ga", "Ga", "P", "P", "P", "P", "P", "In", "In", "In", "In", "In", "S", "S", "S", "S", "S", "S", "S", "S", "S", "Ti", "Ti", "Ti", "Ti", "Ti", "Ti", "Ti", "Ti", "Ti", "S", "S", "S", "S", "S", "S", "S", "S", "S", "Ti", "Ti", "Ti", "Ti", "Ti", "Ti", "Ti", "Ti", "Ti", "S", "S", "S", "S", "S", "S", "S", "S", "S", "Ti", "Ti", "Ti", "Ti", "Ti", "Ti", "Ti", "Ti", "Ti", "S", "S", "S", "S", "S", "S", "S", "S", "S", "Ti", "Ti", "Ti", "Ti", "Ti", "Ti", "Ti", "Ti", "Ti"], "cartesian_positions_angstrom": [[-1.637, 7.018, -15.341], [-4.757, 6.134, -15.354], [-9.203, 10.588, -15.346], [-10.078, 7.475, -15.339], [-7.872, 5.247, -15.344], [-6.978, 8.356, -15.348], [-2.519, 3.906, -15.325], [-0.31, 1.699, -15.32], [0.576, 4.795, -15.319], [-2.93, 5.693, -13.688], [-6.072, 4.841, -13.704], [-10.528, 9.287, -13.685], [-7.352, 10.172, -13.699], [-5.231, 7.917, -13.693], [2.336, 4.359, -13.672], [-3.862, 2.566, -13.663], [-8.276, 7.008, -13.663], [-0.707, 3.485, -13.619], [-3.404, 7.502, -12.276], [-8.703, 8.85, -12.265], [-4.281, 4.391, -12.228], [-11.838, 7.945, -12.227], [-5.622, 9.725, -12.152], [-2.062, 2.155, -12.173], [-6.482, 6.58, -12.127], [-1.202, 5.306, -12.093], [1.099, 3.025, -12.082], [-9.988, 9.397, -9.925], [-1.994, 6.66, -9.902], [-5.998, 5.487, -9.8], [-5.995, 10.579, -9.744], [-2.014, 2.006, -9.685], [-3.959, 6.016, -8.385], [0.071, 2.022, -8.341], [-8.039, 10.018, -8.371], [-0.072, 6.002, -8.314], [-7.996, 6.011, -8.312], [-7.97, 8.017, -7.032], [-3.974, 4.04, -7.023], [-4.025, 8.002, -7.033], [-0.02, -0.013, -7.024], [0.001, 4.006, -7.0], [-10.003, 8.01, -5.729], [-1.996, 8.007, -5.729], [-5.998, 8.006, -5.704], [1.999, 4.006, -5.713], [-1.994, 4.003, -5.71], [-6.003, 10.005, -4.164], [-2.001, 6.003, -4.164], [-6.003, 6.003, -4.164], [2.001, 2.001, -4.164], [-2.001, 2.001, -4.164], [-8.004, 6.003, -2.616], [0.0, 6.003, -2.616], [-4.002, 6.003, -2.616], [-8.004, 10.005, -2.616], [0.0, 2.001, -2.616], [-8.004, 8.004, -1.308], [-4.002, 4.002, -1.308], [-4.002, 8.004, -1.308], [0.0, 0.0, -1.308], [0.0, 4.002, -1.308], [-10.005, 8.004, 0.0], [-2.001, 8.004, 0.0], [-6.003, 8.004, 0.0], [2.001, 4.002, 0.0], [-2.001, 4.002, 0.0], [-6.003, 10.005, 1.549], [-2.001, 6.003, 1.549], [-6.003, 6.003, 1.549], [2.001, 2.001, 1.549], [-2.001, 2.001, 1.549], [-8.004, 6.003, 3.098], [0.0, 6.003, 3.098], [-4.002, 6.003, 3.098], [-8.004, 10.005, 3.098], [0.0, 2.001, 3.098], [-8.004, 8.004, 4.406], [-4.002, 4.002, 4.406], [-4.002, 8.004, 4.406], [0.0, 0.0, 4.406], [0.0, 4.002, 4.406], [-10.003, 8.003, 5.71], [-1.998, 7.982, 5.708], [-6.008, 7.992, 5.709], [1.996, 4.012, 5.71], [-2.001, 3.993, 5.712], [-6.008, 9.996, 7.258], [-6.023, 5.98, 7.253], [-9.994, 10.014, 7.255], [-1.965, 5.984, 7.276], [-2.036, 2.003, 7.284], [-4.0, 5.958, 8.768], [-0.002, 2.009, 8.781], [-8.017, 5.945, 8.806], [-8.001, 10.029, 8.81], [-0.004, 5.99, 8.886], [-8.007, 7.984, 10.057], [-3.998, 7.9, 10.107], [0.001, 0.06, 10.123], [-4.014, 4.043, 10.167], [0.004, 3.934, 10.166], [-6.027, 7.903, 11.387], [-9.974, 8.041, 11.415], [2.038, 3.946, 11.454], [-6.054, 4.017, 11.46], [-2.007, 3.982, 11.497], [-6.936, 5.995, 12.853], [-6.082, 9.957, 12.867], [-9.108, 9.976, 12.878], [-2.576, 1.937, 12.903], [-1.447, 6.02, 12.93], [-2.697, 6.67, 15.219], [-1.414, 1.382, 15.222], [1.758, 2.25, 15.242], [-5.858, 5.812, 15.249], [-4.982, 8.946, 15.308], [-7.16, 11.138, 15.341], [-8.07, 8.025, 15.309], [-3.623, 3.582, 15.352], [-0.509, 4.473, 15.349], [0.408, 0.96, 16.761], [-3.158, 8.475, 16.744], [1.322, 4.031, 16.759], [-4.05, 5.419, 16.765], [-6.278, 7.574, 16.782], [-8.51, 9.828, 16.81], [-1.818, 3.121, 16.782], [-0.954, 6.273, 16.799], [-9.374, 6.72, 16.801], [-4.472, 7.166, 18.438], [-5.374, 4.066, 18.434], [-0.026, 2.726, 18.442], [3.082, 3.626, 18.432], [-7.582, 6.271, 18.44], [-2.26, 4.951, 18.448], [-9.821, 8.517, 18.453], [0.866, 5.829, 18.439], [-6.7, 9.388, 18.456], [-3.16, 8.489, 20.032], [-4.04, 5.377, 20.031], [-9.377, 6.712, 20.037], [-6.266, 7.603, 20.039], [0.397, 0.942, 20.035], [-8.486, 9.822, 20.036], [-1.821, 3.154, 20.04], [1.283, 4.049, 20.033], [-0.929, 6.266, 20.035], [-2.723, 6.7, 21.672], [-3.613, 3.589, 21.676], [-4.946, 8.924, 21.674], [-5.836, 5.81, 21.674], [-7.169, 11.148, 21.672], [-8.058, 8.034, 21.673], [-1.389, 1.365, 21.678], [1.724, 2.254, 21.674], [-0.499, 4.478, 21.676], [-3.161, 8.493, 23.289], [-4.047, 5.38, 23.288], [-9.381, 6.712, 23.29], [-6.27, 7.602, 23.29], [0.402, 0.925, 23.289], [-8.49, 9.819, 23.289], [-1.826, 3.152, 23.288], [1.294, 4.042, 23.288], [-0.939, 6.265, 23.288], [-5.372, 4.057, 24.903], [-2.258, 4.943, 24.902], [-7.593, 6.281, 24.908], [-4.484, 7.17, 24.906], [-9.811, 8.5, 24.907], [-6.701, 9.392, 24.909], [-0.034, 2.716, 24.902], [3.082, 3.604, 24.904], [0.854, 5.831, 24.901], [-3.164, 8.493, 26.543], [-4.052, 5.381, 26.536], [-9.382, 6.711, 26.556], [-6.27, 7.601, 26.552], [0.4, 0.923, 26.538], [-8.492, 9.825, 26.555], [-1.829, 3.149, 26.541], [1.29, 4.034, 26.534], [-0.937, 6.269, 26.542]]}}, {"contact_face": "(10-10)", "contact_strains_percent": [-1.4, -3.2], "area_angstrom2": 80.1, "formula": "Ga20In20P45S39Ti40", "electron_barrier_eV": 0.61, "hole_barrier_eV": 1.12, "interface_energy_J_per_m2": 1.02, "k_mesh": [4, 4, 1], "largest_force_eV_per_angstrom": 0.09, "relaxation_settled": true, "thickest_mixed_layer_angstrom": 0.7, "contact_atoms": 79, "contact_atoms_over_3.6_angstrom_from_the_semiconductors": 46, "structure_from_the_learned_potential": {"lattice_angstrom": [[4.002, 8.004, 0.0], [-8.004, 4.002, 0.0], [-0.853, 0.284, 38.679]], "species": ["S", "S", "S", "S", "S", "S", "S", "S", "Ti", "Ti", "Ti", "Ti", "Ti", "Ti", "Ti", "Ti", "S", "S", "P", "P", "S", "P", "P", "P", "In", "In", "In", "In", "In", "P", "P", "P", "P", "P", "Ga", "Ga", "Ga", "Ga", "Ga", "P", "P", "P", "P", "P", "In", "In", "In", "In", "In", "P", "P", "P", "P", "P", "Ga", "Ga", "Ga", "Ga", "Ga", "P", "P", "P", "P", "P", "In", "In", "In", "In", "In", "P", "P", "P", "P", "P", "Ga", "Ga", "Ga", "Ga", "Ga", "P", "P", "P", "P", "P", "In", "In", "In", "In", "In", "P", "P", "P", "P", "P", "Ga", "Ga", "Ga", "Ga", "Ga", "P", "P", "P", "P", "P", "S", "S", "S", "S", "Ti", "Ti", "Ti", "Ti", "Ti", "Ti", "Ti", "Ti", "S", "S", "S", "S", "S", "S", "S", "S", "Ti", "Ti", "Ti", "Ti", "Ti", "Ti", "Ti", "Ti", "S", "S", "S", "S", "S", "S", "S", "S", "Ti", "Ti", "Ti", "Ti", "Ti", "Ti", "Ti", "Ti", "S", "S", "S", "S", "S", "S", "S", "S", "Ti", "Ti", "Ti", "Ti", "Ti", "Ti", "Ti", "Ti"], "cartesian_positions_angstrom": [[2.471, 5.526, -15.337], [-2.545, 10.571, -15.327], [-0.533, 4.532, -15.241], [-3.556, 3.578, -15.23], [-0.045, 8.052, -14.419], [-1.094, 1.065, -14.385], [-2.985, 7.031, -14.366], [-6.028, 6.055, -14.364], [1.937, 6.996, -13.522], [-2.032, 9.105, -13.478], [-7.087, 4.036, -13.452], [-4.987, 8.084, -13.45], [-3.107, 2.069, -13.384], [-0.958, 6.027, -13.358], [-0.054, 3.027, -13.326], [-4.01, 5.076, -13.272], [-4.06, 10.085, -12.393], [1.038, 5.005, -12.291], [-5.108, 3.112, -12.275], [-2.013, 4.017, -12.105], [0.288, 1.369, -11.558], [-4.324, 6.802, -11.495], [-1.098, 7.848, -11.402], [1.094, 8.251, -11.402], [-2.184, 5.928, -10.023], [-1.849, 10.018, -10.008], [-1.991, 2.259, -9.97], [1.89, 6.207, -9.951], [-6.0, 6.127, -9.804], [-3.98, 10.012, -8.533], [-0.104, 5.955, -8.381], [-0.032, 2.104, -8.3], [-3.961, 2.054, -8.298], [-4.003, 5.887, -8.215], [-4.006, 3.958, -6.902], [-3.976, 8.001, -7.074], [-0.015, 0.002, -7.091], [0.013, 4.054, -6.968], [0.001, 7.988, -7.08], [-6.057, 3.994, -5.716], [2.043, 4.016, -5.733], [1.999, 7.989, -5.761], [-1.98, 4.0, -5.67], [-1.989, 8.016, -5.752], [-2.001, 10.005, -4.164], [-6.003, 6.003, -4.164], [2.001, 6.003, -4.164], [-2.001, 2.001, -4.164], [-2.001, 6.003, -4.164], [0.0, 10.005, -2.616], [-4.002, 6.003, -2.616], [-4.002, 10.005, -2.616], [0.0, 2.001, -2.616], [0.0, 6.003, -2.616], [-4.002, 4.002, -1.308], [-4.002, 8.004, -1.308], [0.0, 0.0, -1.308], [0.0, 4.002, -1.308], [0.0, 8.004, -1.308], [-6.003, 4.002, -0.0], [2.001, 4.002, -0.0], [2.001, 8.004, -0.0], [-2.001, 4.002, -0.0], [-2.001, 8.004, -0.0], [-2.001, 10.005, 1.549], [-6.003, 6.003, 1.549], [2.001, 6.003, 1.549], [-2.001, 2.001, 1.549], [-2.001, 6.003, 1.549], [0.0, 10.005, 3.098], [-4.002, 6.003, 3.098], [-4.002, 10.005, 3.098], [0.0, 2.001, 3.098], [0.0, 6.003, 3.098], [-4.002, 4.002, 4.406], [-4.002, 8.004, 4.406], [0.0, 0.0, 4.406], [0.0, 4.002, 4.406], [0.0, 8.004, 4.406], [-5.99, 4.01, 5.743], [1.984, 3.933, 5.73], [2.016, 8.027, 5.707], [-2.014, 3.971, 5.735], [-1.995, 8.049, 5.683], [-2.127, 6.045, 7.169], [1.986, 5.988, 7.178], [-1.858, 10.013, 7.281], [-1.931, 1.976, 7.323], [-6.075, 5.963, 7.359], [-0.112, 6.071, 8.621], [-3.951, 9.907, 8.657], [-4.018, 6.011, 8.883], [-3.89, 2.025, 8.95], [-0.017, 1.977, 9.037], [3.829, 7.772, 10.085], [-4.32, 8.028, 10.091], [0.13, 7.936, 10.1], [-0.04, 4.209, 10.087], [-3.549, 4.09, 10.229], [1.854, 4.856, 11.302], [1.9, 7.016, 11.326], [-1.68, 4.616, 11.65], [-2.923, 11.077, 11.891], [-4.885, 3.741, 12.012], [-0.871, 8.302, 12.531], [-3.846, 7.281, 12.592], [-1.924, 1.457, 12.731], [1.078, 2.309, 12.744], [-1.884, 6.282, 13.56], [-2.86, 9.303, 13.697], [1.166, 7.422, 13.718], [-5.84, 8.256, 13.742], [-0.916, 3.335, 13.744], [-3.946, 2.287, 13.806], [-4.936, 5.375, 13.834], [0.087, 0.38, 13.839], [0.141, 5.358, 14.613], [3.122, 6.307, 14.645], [-2.914, 4.341, 14.717], [-5.923, 3.329, 14.805], [-2.367, 7.783, 15.557], [0.613, 8.802, 15.637], [-0.412, 1.879, 15.665], [-5.407, 6.865, 15.67], [0.604, 3.87, 16.592], [-2.428, 2.83, 16.622], [-4.352, 8.844, 16.574], [-1.395, 9.804, 16.618], [-0.376, 6.807, 16.603], [-3.41, 5.826, 16.625], [2.629, 7.823, 16.576], [-6.41, 4.85, 16.64], [1.632, 5.834, 17.596], [-1.402, 4.832, 17.602], [-3.391, 10.836, 17.616], [-4.41, 3.83, 17.62], [-0.888, 8.31, 18.502], [-3.89, 7.35, 18.503], [-1.895, 1.318, 18.503], [1.096, 2.364, 18.52], [-0.913, 3.327, 19.508], [-3.898, 2.322, 19.498], [2.12, 4.342, 19.514], [-2.877, 9.339, 19.508], [-1.9, 6.323, 19.501], [-4.899, 5.345, 19.499], [1.114, 7.32, 19.504], [0.116, 0.339, 19.509], [0.103, 5.323, 20.498], [-2.906, 4.333, 20.507], [3.12, 6.338, 20.506], [-5.89, 3.345, 20.502], [-2.38, 7.832, 21.397], [-5.382, 6.836, 21.408], [0.597, 8.835, 21.394], [-0.412, 1.838, 21.407], [-2.427, 2.84, 22.413], [-1.39, 9.852, 22.401], [0.607, 3.816, 22.391], [-4.362, 8.822, 22.41], [-3.366, 5.831, 22.406], [-6.401, 4.845, 22.382], [-0.388, 6.82, 22.41], [2.584, 7.841, 22.408]]}, "structure_relaxed_in_r2scan": {"lattice_angstrom": [[4.002, 8.004, 0.0], [-8.004, 4.002, 0.0], [-0.855, 0.276, 38.681]], "species": ["S", "S", "S", "S", "S", "S", "S", "S", "Ti", "Ti", "Ti", "Ti", "Ti", "Ti", "Ti", "Ti", "S", "S", "P", "P", "S", "P", "P", "P", "In", "In", "In", "In", "In", "P", "P", "P", "P", "P", "Ga", "Ga", "Ga", "Ga", "Ga", "P", "P", "P", "P", "P", "In", "In", "In", "In", "In", "P", "P", "P", "P", "P", "Ga", "Ga", "Ga", "Ga", "Ga", "P", "P", "P", "P", "P", "In", "In", "In", "In", "In", "P", "P", "P", "P", "P", "Ga", "Ga", "Ga", "Ga", "Ga", "P", "P", "P", "P", "P", "In", "In", "In", "In", "In", "P", "P", "P", "P", "P", "Ga", "Ga", "Ga", "Ga", "Ga", "P", "P", "P", "P", "P", "S", "S", "S", "S", "Ti", "Ti", "Ti", "Ti", "Ti", "Ti", "Ti", "Ti", "S", "S", "S", "S", "S", "S", "S", "S", "Ti", "Ti", "Ti", "Ti", "Ti", "Ti", "Ti", "Ti", "S", "S", "S", "S", "S", "S", "S", "S", "Ti", "Ti", "Ti", "Ti", "Ti", "Ti", "Ti", "Ti", "S", "S", "S", "S", "S", "S", "S", "S", "Ti", "Ti", "Ti", "Ti", "Ti", "Ti", "Ti", "Ti"], "cartesian_positions_angstrom": [[2.463, 5.543, -15.331], [-2.532, 10.576, -15.32], [-0.525, 4.54, -15.232], [-3.549, 3.584, -15.224], [-0.042, 8.058, -14.387], [-1.11, 1.059, -14.374], [-2.963, 7.049, -14.351], [-6.028, 6.061, -14.398], [1.928, 6.986, -13.488], [-2.008, 9.137, -13.452], [-7.086, 4.046, -13.465], [-4.976, 8.079, -13.455], [-3.117, 2.091, -13.364], [-0.951, 6.014, -13.345], [-0.07, 3.008, -13.337], [-4.007, 5.111, -13.256], [-4.056, 10.084, -12.419], [1.048, 4.964, -12.262], [-5.116, 3.158, -12.228], [-2.017, 4.025, -12.056], [0.275, 1.333, -11.548], [-4.316, 6.859, -11.471], [-1.074, 7.876, -11.388], [1.086, 8.23, -11.381], [-2.182, 5.936, -10.048], [-1.847, 10.024, -10.005], [-1.987, 2.248, -9.992], [1.882, 6.181, -9.954], [-6.004, 6.103, -9.808], [-3.98, 10.006, -8.536], [-0.106, 5.942, -8.376], [-0.039, 2.104, -8.295], [-3.955, 2.056, -8.3], [-4.0, 5.875, -8.217], [-4.005, 3.954, -6.902], [-3.982, 7.993, -7.085], [-0.019, -0.002, -7.099], [0.008, 4.043, -6.964], [-0.001, 7.984, -7.09], [-6.057, 3.994, -5.709], [2.039, 4.014, -5.723], [1.996, 7.989, -5.753], [-1.985, 3.999, -5.658], [-1.993, 8.016, -5.747], [-2.001, 10.005, -4.164], [-6.003, 6.003, -4.164], [2.001, 6.003, -4.164], [-2.001, 2.001, -4.164], [-2.001, 6.003, -4.164], [0.0, 10.005, -2.616], [-4.002, 6.003, -2.616], [-4.002, 10.005, -2.616], [0.0, 2.001, -2.616], [0.0, 6.003, -2.616], [-4.002, 4.002, -1.308], [-4.002, 8.004, -1.308], [0.0, 0.0, -1.308], [0.0, 4.002, -1.308], [0.0, 8.004, -1.308], [-6.003, 4.002, 0.0], [2.001, 4.002, 0.0], [2.001, 8.004, 0.0], [-2.001, 4.002, 0.0], [-2.001, 8.004, 0.0], [-2.001, 10.005, 1.549], [-6.003, 6.003, 1.549], [2.001, 6.003, 1.549], [-2.001, 2.001, 1.549], [-2.001, 6.003, 1.549], [0.0, 10.005, 3.098], [-4.002, 6.003, 3.098], [-4.002, 10.005, 3.098], [0.0, 2.001, 3.098], [0.0, 6.003, 3.098], [-4.002, 4.002, 4.406], [-4.002, 8.004, 4.406], [0.0, 0.0, 4.406], [0.0, 4.002, 4.406], [0.0, 8.004, 4.406], [-5.992, 4.014, 5.736], [1.986, 3.934, 5.725], [2.014, 8.024, 5.702], [-2.015, 3.969, 5.724], [-1.996, 8.048, 5.685], [-2.126, 6.037, 7.17], [1.986, 5.984, 7.182], [-1.86, 10.019, 7.282], [-1.935, 1.973, 7.32], [-6.059, 5.964, 7.367], [-0.11, 6.056, 8.62], [-3.952, 9.927, 8.659], [-4.004, 6.012, 8.888], [-3.895, 2.024, 8.939], [-0.016, 1.981, 9.019], [3.822, 7.802, 10.08], [-4.288, 8.044, 10.102], [0.11, 7.929, 10.091], [-0.031, 4.196, 10.1], [-3.551, 4.077, 10.229], [1.873, 4.874, 11.286], [1.894, 7.033, 11.305], [-1.694, 4.616, 11.631], [-2.92, 11.046, 11.863], [-4.915, 3.734, 11.998], [-0.857, 8.278, 12.536], [-3.835, 7.296, 12.593], [-1.93, 1.462, 12.721], [1.083, 2.343, 12.736], [-1.888, 6.286, 13.615], [-2.849, 9.3, 13.728], [1.185, 7.441, 13.735], [-5.823, 8.262, 13.751], [-0.921, 3.344, 13.714], [-3.957, 2.284, 13.793], [-4.925, 5.387, 13.809], [0.077, 0.392, 13.775], [0.145, 5.363, 14.643], [3.136, 6.322, 14.645], [-2.923, 4.331, 14.732], [-5.925, 3.337, 14.788], [-2.369, 7.794, 15.578], [0.604, 8.821, 15.642], [-0.398, 1.862, 15.649], [-5.39, 6.851, 15.665], [0.608, 3.857, 16.567], [-2.406, 2.83, 16.619], [-4.365, 8.846, 16.561], [-1.396, 9.819, 16.603], [-0.386, 6.822, 16.605], [-3.394, 5.836, 16.614], [2.615, 7.826, 16.555], [-6.395, 4.855, 16.628], [1.626, 5.831, 17.586], [-1.393, 4.835, 17.6], [-3.394, 10.838, 17.602], [-4.399, 3.831, 17.609], [-0.889, 8.328, 18.511], [-3.892, 7.342, 18.512], [-1.887, 1.322, 18.512], [1.102, 2.354, 18.521], [-0.905, 3.334, 19.512], [-3.888, 2.332, 19.505], [2.117, 4.339, 19.525], [-2.887, 9.34, 19.504], [-1.89, 6.334, 19.5], [-4.899, 5.337, 19.517], [1.112, 7.329, 19.497], [0.12, 0.336, 19.518], [0.104, 5.336, 20.504], [-2.898, 4.337, 20.513], [3.116, 6.337, 20.5], [-5.886, 3.327, 20.502], [-2.384, 7.834, 21.418], [-5.381, 6.833, 21.422], [0.604, 8.834, 21.415], [-0.404, 1.839, 21.419], [-2.409, 2.844, 22.426], [-1.381, 9.849, 22.431], [0.609, 3.83, 22.392], [-4.384, 8.829, 22.422], [-3.376, 5.83, 22.418], [-6.391, 4.836, 22.382], [-0.401, 6.825, 22.431], [2.607, 7.841, 22.415]]}}], "notes_on_the_results": {"notes": ["in cell 3 the two interfaces together are rich in the semiconductor's anions, as the search could choose among a face's endings and add atoms; a real contact with fewer to draw on could have another barrier", "the search could add or remove atoms at the chemical potentials given, as if from a reservoir, and the interface energy includes what that gained; had the two crystals been their only source, with pure elements left over or the alloy's proportions shifted, the same cells would give 2.05 J/m², or less if those elements reacted in turn", "along (001) this ordered alloy is a stack of pure planes, and the search tried only three of each face's four endings, so which parent compound's layer meets the contact, and a surplus of up to a plane, may come from that limit or from only a slight preference"]}, "run_times": ["structure search with the learned potential PET-MAD, 3 runs (106 to 184 atoms): 548 to 1,011 s each on 16 vCPUs (AMD EPYC).", "r²SCAN relaxation of a contact's cell in our DFT code, 3 runs (106 to 184 atoms): 139 to 164 s each on 16 vCPUs (AMD EPYC, Intel Xeon).", "r²SCAN single point of a contact's cell in our DFT code (106 atoms): 123 s on 16 vCPUs (Intel Xeon).", "r²SCAN single point of the bulk semiconductor in our DFT code (4 atoms): 4 s on 16 vCPUs (AMD EPYC).", "r²SCAN single points of the bulk references in our DFT code, 5 runs (1 to 4 atoms): 4 to 11 s each on 8 vCPUs (AMD EPYC, Intel Xeon).", "r²SCAN single points of the bulk references in our DFT code, 2 runs (2 to 32 atoms): 6 to 14 s each on 16 vCPUs (AMD EPYC).", "r²SCAN single point of a contact's cell in our DFT code, 2 runs (164 to 184 atoms): 83 to 86 s each on 32 vCPUs (AMD EPYC)."]}